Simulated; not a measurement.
{"formula": "HgZn2Te3", "space_group": "Cc", "property": "point defect", "of": {"defect": "Te on Hg's site"}, "method": {"name": "HSE06 supercell at one k-point, with the atoms held where r²SCAN+rVV10 left them after a search in PBEsol, and corrected for its size", "program": "VASP 6.6.1, with our DFT code for the band gap and the permittivities, and pydefect 0.10.1 for the correction"}, "notes": ["Charges from +4 to −2 were calculated, in a supercell of 48 atoms whose images lie 11.6 Å apart. There, at one mean-value k-point, away from Γ, VASP relaxed 30 defect structures with PBEsol, and then, with r²SCAN+rVV10, the best at each charge that the defect held. A relaxation stops, often at its first step in the second functional, once it is predicted to gain under 4 meV more in the first or 8 meV in the second, and that gain is counted. One that runs out of steps may have up to 50 meV left. The size correction (after Kumagai and Oba) uses a static permittivity of 13.3 to 13.6 by axis.", "Only the nearest neighbours are listed, so longer bonds may be left out.", "The remaining notes are on the crystal's structure and ground state.", "Without spin–orbit coupling, a narrow gap in r²SCAN+rVV10 of a compound of Sb, Te, Hg or Tl can be too wide as well as too narrow.", "With spin–orbit coupling a gap in r²SCAN+rVV10 is usually too narrow, so it needn't be nearer the real one than the gap without."], "caution": "Some of these results are doubtful; see the notes after them.", "structure": {"cell": {"a": 7.609, "b": 13.22, "c": 7.603, "beta": 109.23}, "sites": [["Hg", "4a", 0, 0.0868, 0], ["Zn", "4a", 0.0021, 0.2538, 0.5027], ["Zn", "4a", 0.0018, 0.417, 0.0013], ["Te", "4a", 0.1088, 0.418, 0.3689], ["Te", "4a", 0.1344, 0.2604, 0.871], ["Te", "4a", 0.1372, 0.0925, 0.3911]], "relaxed_in": "r²SCAN+rVV10", "starting_structure": "a calculated one from the Alexandria database"}, "values": {"host_band_gap_eV": 1.44, "stable_charges": [2, 1, 0, -2], "further_charges_may_be_stable": true, "transition_levels": [{"charges": "+2/+1", "above_valence_band_eV": 0.1, "below_conduction_band_eV": 1.34}, {"charges": "+1/0", "above_valence_band_eV": 0.36, "below_conduction_band_eV": 1.08}, {"charges": "0/-2", "above_valence_band_eV": 1.23, "below_conduction_band_eV": 0.21}]}, "ground_state": {"method": "r²SCAN+rVV10", "program": "our DFT code", "energy_above_hull_meV_per_atom": 4, "magnetic_order": "none"}, "notes_on_the_results": {"notes": ["VASP then ran HSE06 on five of the defect's structures and on the perfect cell, with the atoms held. Those are the states that were stable in r²SCAN or might become so, and the hybrid hasn't tested any other charge. The valence-band top is the perfect cell's highest level, moved by r²SCAN's step from its k-point to the true top, and the gap of 1.4 eV is HSE06's by our DFT code. These values leave out spin–orbit coupling, which narrows the ground state's gap by 0.26 eV.", "As the Fermi level rises through the gap, the defect's charge goes from +2 to +1, then 0, then −2. (+2/+1) lies 0.10 eV above the valence-band top and 1.34 eV below the conduction-band bottom. (+1/0) lies 0.36 eV above the valence-band top and 1.08 eV below the conduction-band bottom. (0/−2) lies 1.23 eV above the valence-band top and 0.21 eV below the conduction-band bottom. It takes more than one electron at once, but there the charge −1 lies 0.03 eV higher, so near that a negative U isn't shown.", "Counting from the valence-band top, the study from r²SCAN+rVV10's energies, in the same gap, has (+2/+1) at 0.08 eV; (+1/0) at 0.40 eV; (0/−1) at 1.09 eV; (−1/−2) at 1.15 eV.", "At a charge of +2, it has 4 Te at 2.91 to 3.04 Å, where Hg had 4 Te at 2.81 Å. At a charge of +1, with one unpaired electron and 83% of the atoms' spin on two Te, it has 4 Te at 2.91 to 3.38 Å, where Hg had 4 Te at 2.81 Å, and lies 0.7 Å off the site. At a charge of 0, it has 3 Te at 2.88 to 2.94 Å, where Hg had 4 Te at 2.81 Å (of which 1 Te is now 3.68 Å away), and lies 1.1 Å off the site. At a charge of −2, it has 1 Zn at 2.64 Å and 2 Te at 2.77 to 3.08 Å, where Hg had 4 Te at 2.81 Å (of which 2 Te are now 3.66 to 3.69 Å away), and lies 1.6 Å off the site, and one Te atom has moved 1.1 Å away from the defect's site.", "That near the valence-band top, and at so high a charge, (+2/+1) may not lie in the gap at all, given the error of the correction for the cell's size. That near the conduction-band bottom, and at so high a charge, (0/−2) may not lie in the gap at all, given the error of the correction for the cell's size."], "on_the_method": {"known_error": "This sort of defect wasn't checked systematically, but donors' levels deeper than 0.1 eV were 0.3 eV from measured ones on average, and anion vacancies' 0.5 eV."}}, "run_times": {"this_property": ["Our DFT code, r²SCAN single point, 2 runs (12 atoms): 9 s (3×3×3 k-mesh) and 48 s (5×5×5 k-mesh) on 4 vCPUs.", "Our DFT code, r²SCAN single point with band energies (12 atoms, 4×4×4 k-mesh, bands at 94 k-points): 43 s on 4 vCPUs (Intel Xeon 6975P-C).", "Our DFT code, r²SCAN single point with band energies (12 atoms, 4×4×4 k-mesh, bands at 5 k-points): 3 s on one H100 GPU.", "Our DFT code, HSE06 single point (12 atoms, 36 k-points): 3.5 min on 16 vCPUs (Intel Xeon).", "Our DFT code, r²SCAN single point with band energies (12 atoms, 4×4×4 k-mesh, bands at 4 k-points): 14 s on 4 vCPUs (AMD EPYC 9R45).", "Our DFT code, r²SCAN DFPT Γ-point phonons, permittivity and Born charges with their ground state (12 atoms, 4×4×4 k-mesh, further k-points of its own for the field's response): 18 min on 4 vCPUs (Intel Xeon 6975P-C).", "pydefect, finite-size charge corrections, 31 runs: 2 to 3 s each on 4 vCPUs, summing to 69 s.", "Its runs, timed or not, include those on the perfect crystal, and the semilocal search for the defect's structures."]}}